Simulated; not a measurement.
{"formula": "Ga3VO7", "space_group": "R3m", "property": "elastic stiffness", "method": {"name": "r²SCAN, from the stresses under strains of about 1% with the atoms relaxed, at 0 K", "program": "dft", "known_error": "In our tests of r²SCAN on semiconductors and insulators without moments, the bulk modulus was typically 6% from the measured one (167 crystals), and the shear modulus 4%, mostly too high (57)."}, "notes": ["The constants are the independent ones, in Voigt's notation, with x along a and y in the plane of a and b.", "The first three moduli are a polycrystal's, as Hill's means of Reuss's and Voigt's bounds, and they give the sound speeds and the Debye temperature. The hydrostatic bulk modulus is a single crystal's, in the limit of zero pressure. The minimum conductivity is Cahill's estimate of what vibrations alone would carry in the same solid fully disordered, at high temperature, and isn't the crystal's.", "An elastically stable crystal can still have unstable vibrations.", "The remaining notes are on the crystal's structure and ground state.", "In our tests on thirteen oxides of pentavalent V, the gap in r²SCAN was from 13% narrower than the measured one to 30% wider, and more often wider."], "structure": {"cell": {"a": 8.074, "c": 6.941}, "sites": [["Ga", "9b", 0.1253, 0.8747, 0], ["V", "3a", 0, 0, 0.594], ["O", "3a", 0, 0, 0.8521], ["O", "9b", 0.2031, 0.7969, 0.774], ["O", "9b", 0.2201, 0.7799, 0.1869]], "relaxed_in": "r²SCAN", "starting_structure": "a calculated one, made by putting other elements into a structure from the Materials Project or the Crystallography Open Database and relaxing it with the learned potential PET-OMat"}, "values": {"bulk_modulus_GPa": 153, "shear_modulus_GPa": 58.2, "young_modulus_GPa": 155, "poisson_ratio": 0.33, "elastically_stable": true, "elastic_constants_GPa": {"C11": 215, "C12": 104, "C13": 124, "C33": 251, "C44": 63.9, "C14": 1.9}, "density_g_per_cm3": 4.73, "hydrostatic_bulk_modulus_GPa": 152, "bulk_modulus_bounds_GPa": [152, 154], "shear_modulus_bounds_GPa": [58.0, 58.5], "universal_anisotropy_index": 0.06, "bulk_over_shear_modulus": 2.62, "young_moduli_along_x_y_z_GPa": [142, 142, 155], "linear_compressibilities_along_x_y_z_per_TPa": [2.57, 2.57, 1.45], "longitudinal_sound_speed_km_per_s": 6.98, "transverse_sound_speed_km_per_s": 3.51, "mean_sound_speed_km_per_s": 3.93, "debye_temperature_K": 513, "minimum_lattice_thermal_conductivity_W_per_m_K": 1.5}, "ground_state": {"method": "r²SCAN", "program": "dft", "energy_above_hull_meV_per_atom": 22, "magnetic_order": "none"}, "run_times": {"this_property": ["r²SCAN relaxation in a fixed cell for the elastic constants, 4 runs (11 atoms, 175 k-points, 5 steps): 13 to 17 s each on 16 vCPUs (AMD EPYC), summing to 59 s.", "r²SCAN relaxation in a fixed cell for the elastic constants (11 atoms, 175 k-points, 3 steps): 15 s on 4 vCPUs (AMD EPYC).", "Together these used 17 vCPU-minutes."]}}